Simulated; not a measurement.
{"formula": "Tl2ReCl6", "space_group": "Fm-3m", "property": "magnetic ground state among collinear orders", "method": {"name": "r²SCAN+rVV10", "program": "dft", "known_error": "On insulators without a U in our tests, it told rightly whether a magnet has a net moment or is an antiferromagnet in 124 of 135, missed measured ordered moments by 0.4 μB on average, and gave an order to 9 of 22 that really have none. Its competing phases and elements may have used any of our builds. Put on one zero, their energies agreed within 0.13 meV per atom in nine of ten, but about one magnetic run in fifty ended in another state."}, "notes": ["The moments are spins alone, and a site's is that within a sphere whose radius is about 0.4 of its atom's shortest bond. That holds only a third to three quarters of a 4d or 5d ion's spin.", "The values with spin–orbit coupling rest on a further run, with no atom moved and the spins started along c. All the others leave it out.", "Without a U, the gap in r²SCAN+rVV10 of a compound with moments on an open d shell can be several times too narrow.", "The magnetic orders were compared without spin–orbit coupling, which is strong on Re, and can change which is lowest."], "caution": "Some of these results are doubtful; see the notes after them.", "values": {"magnetic_order": "antiferromagnetic", "kind_of_order_is_decided_in_this_method": true, "net_moment_μB_per_formula_unit": 0.0, "site_moments_μB": {"Re": [1.78, -1.78], "Cl": [0.05, -0.05]}, "with_spin_orbit": {"sizes_of_spin_moments_μB": {"Re": 1.75}}, "without_it_on_the_same_k_points": {"sizes_of_spin_moments_μB": {"Re": 1.79}}, "list_of_orders": [{"order": "the ground state's order (spins opposed in 2/3 of the Re–Re pairs at 6.89 Å)", "energy_meV_per_magnetic_atom": -18.9}, {"order": "spins opposed in half of the Re–Re pairs at 6.89 Å", "energy_meV_per_magnetic_atom": -14.4}, {"order": "parallel spins", "energy_meV_per_magnetic_atom": 0}, {"order": "no moments", "energy_meV_per_magnetic_atom": 1279}]}, "structure": {"cell": {"a": 9.74}, "sites": [["Tl", "8c", 0.25, 0.25, 0.25], ["Re", "4a", 0, 0, 0], ["Cl", "24e", 0.2419, 0, 0]], "relaxed_in": "r²SCAN+rVV10", "starting_structure": "a calculated one, made by putting other elements into a structure from the Materials Project or the Crystallography Open Database and relaxing it with the learned potential PET-OMat"}, "ground_state": {"method": "r²SCAN+rVV10", "program": "dft", "energy_above_hull_meV_per_atom": 0}, "notes_on_the_results": {"notes": ["By their coarse meshes of k-points, the list's energies can be several meV off.", "Spins are opposed in 2/3 of the Re–Re pairs at 6.89 Å and in none at 9.74 Å. The spins form alternating (100) layers, 4.9 Å apart. With its spins parallel, the net moment is 3.00 μB per formula unit, which counts the spin outside the spheres too.", "This is the lowest state found from four collinear starts. The list's distances and energies, per Re, are from rougher runs with fewer k-points, on the structure relaxed from parallel spins. With the two compared states relaxed and with the full k-points, this state lies 19.1 meV per Re below parallel spins. In the list, the state at +1279 is a metal.", "In its magnetic order, a distortion strains the crystal by up to 0.2%, which is averaged out in the structure that is given."]}}